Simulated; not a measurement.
{"formula": "AmIBr", "space_group": "Pnma", "property": "magnetic ground state among collinear orders", "method": {"name": "r²SCAN+rVV10", "program": "dft", "known_error": "On compounds of Ce, Yb and the actinides in our tests, it told rightly whether a magnet has a net moment or is an antiferromagnet in 29 of 41, and gave moments to 30 of 43 that have no magnetic order."}, "notes": ["The moments are spins alone, and a site's is that within a sphere whose radius is about 0.4 of its atom's shortest bond.", "The values with spin–orbit coupling rest on a further run, with no atom moved and the spins started along c. All the others leave it out.", "Nearly all the compounds of Am from which the hull is built are copies of like elements' compounds, so a missing competing phase is likelier than usual.", "In our tests against measurement, r²SCAN bound trivalent americium too weakly, by about 0.8 eV for each Am atom, and tetravalent by 0.4. So it can make americium divalent where it really isn't.", "r²SCAN puts the filled 5f levels of americium too high and the empty ones too low, so the real gap may be much wider than r²SCAN's, as it was by 1.5 to 2 eV in our tests of three dioxides.", "The ground state's two gaps alone don't show whether spin–orbit coupling has inverted the bands.", "With spin–orbit coupling a gap in r²SCAN+rVV10 is usually too narrow, unless the bands are inverted, so it needn't be nearer the real one than the gap without."], "caution": "Some of these results are doubtful; see the notes after them.", "values": {"magnetic_order": "ferromagnetic", "kind_of_order_is_decided_in_this_method": true, "net_moment_μB_per_formula_unit": 7.0, "magnetisation_T": 0.87, "site_moments_μB": {"Am": 6.68, "I": -0.03}, "with_spin_orbit": {"sizes_of_spin_moments_μB": {"Am": 6.51}, "net_spin_moment_μB_per_formula_unit": 6.87}, "without_it_on_the_same_k_points": {"sizes_of_spin_moments_μB": {"Am": 6.68}, "net_spin_moment_μB_per_formula_unit": 7.0}, "list_of_orders": [{"order": "parallel spins", "energy_meV_per_magnetic_atom": 0}, {"order": "spins opposed in none of the Am–Am pairs at 4.71 Å, 1/4 at 4.74 Å, 1/4 at 5.12 Å and 1/4 at 6.69 Å", "energy_meV_per_magnetic_atom": 4.5}, {"order": "spins opposed in none of the Am–Am pairs at 4.71 Å, half at 4.74 Å, none at 5.12 Å and half at 6.69 Å", "energy_meV_per_magnetic_atom": 5.4}, {"order": "spins opposed in all of the Am–Am pairs at 4.71 Å, all at 4.74 Å, half at 5.12 Å and none at 6.69 Å", "energy_meV_per_magnetic_atom": 6.0}, {"order": "spins opposed in none of the Am–Am pairs at 4.71 Å, all at 4.74 Å, all at 5.12 Å and all at 6.69 Å", "energy_meV_per_magnetic_atom": 6.2}]}, "structure": {"cell": {"a": 8.286, "b": 4.713, "c": 9.659}, "sites": [["Am", "4c", 0.2283, 0.25, 0.1304], ["I", "4c", 0.4723, 0.25, 0.8332], ["Br", "4c", 0.3562, 0.25, 0.436]], "relaxed_in": "r²SCAN+rVV10", "starting_structure": "a guess, made by putting other elements into another crystal's structure, with its cell estimated from like compounds, by learned potentials and a fit to DFT's volumes"}, "ground_state": {"method": "r²SCAN+rVV10", "program": "dft", "energy_above_hull_meV_per_atom": 0}, "notes_on_the_results": {"notes": ["By their coarse meshes of k-points, the list's energies can be several meV off.", "The pairs that I bridges at over 140° are Am–I–Am at 6.69 Å (150°).", "This is the lowest state found from ten collinear starts. The list's distances and energies, per Am, are from rougher runs with fewer k-points, on the structure relaxed from parallel spins. With the full k-points, and relaxed only where that promised a gain, the best other state of short period (spins opposed in none of the pairs at 4.71 Å, half at 4.74 Å, none at 5.12 Å and half at 6.69 Å) lies 5.5 meV per Am higher. An order that turns over less often, as with two layers up and two down, or unevenly, as with one spin in four, lies closer to parallel spins, at +4.6 meV per Am with the full k-points, but isn't counted as the best other state. The list leaves out further states, from +6.6 up."]}}